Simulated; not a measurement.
{"formula": "Lu2Ir3Si5", "space_group": "Ibam", "property": "optical response and colour of a metal", "method": {"name": "r²SCAN", "program": "dft", "known_error": "In our tests on 21 metals, its reflectance near 633 nm missed the measured one by 4 percentage points in the median, but by 19 to 28 in copper, TiN and AuAl₂, and in an earlier test by 38 in VN."}, "notes": ["The spectrum is that of independent particles, without local fields or spin–orbit coupling. The free electrons' damping isn't calculated, but taken as 0.1 eV. The transitions between bands are smeared by 0.1 eV, and their lifetimes, which would smooth peaks and dips, are left out.", "A reflectance is a flat surface's at normal incidence, and the colour is that of its mirror reflection in daylight. They and ε are means over polarisations. The film is free-standing and has that mean ε, and the sunlight is AM1.5G. The sphere is far smaller than the wavelength, and a value for a range is a mean over photon energy. The dip is the lowest clear local minimum from 390 to 750 nm, and its place is only rough.", "The lowest plasmon is taken as the first energy at which ε₁ rises through zero with an ε₂ under 2, or under 5 if that zero is sharp. The strongest peak of energy loss can lie far higher. Over 8 eV ε₁ often grazes zero, so the plasmon can be many eV wide, and another zero could have counted. Its energy hasn't been tested against measurement."], "values": {"unscreened_plasma_energy_of_free_electrons_eV": 2.63, "least_unscreened_plasma_energy_over_polarisations_eV": 2.39, "polarisation_of_plasmon_and_onset": "along c", "lowest_plasmon_eV": 19.95, "interband_onset_eV": null, "reflectance_percent": {"450 nm": 38, "550 nm": 38, "633 nm": 44, "650 nm": 45}, "permittivity_at_633_nm": {"ε1": 2.7, "ε2": 13}, "dip_in_reflectance": {"wavelength_nm": 510, "reflectance_percent": 36}, "interband_ε2": {"0.5 eV": 75, "0.75 eV": 41, "1 eV": 26, "1.25 eV": 18, "1.5 eV": 19, "2 eV": 13, "3 eV": 11, "5 eV": 12}, "colour_CIELAB": {"L*": 69, "a*": 5, "b*": 1, "C*": 5}, "sunlight_absorbed_by_an_opaque_piece_percent": 51, "daylight_through_a_10_nm_film_percent": 37, "width_of_hyperbolic_range_eV": 0.0, "absorption_of_a_small_sphere_in_water_um2_per_um3": {"400 to 700 nm": 14, "700 to 1350 nm": 7.0}, "mean_interband_ε2_from_800_to_2500_nm": 32}, "structure": {"cell": {"a": 9.955, "b": 11.268, "c": 5.75}, "sites": [["Lu", "8j", 0.2272, 0.3687, 0], ["Ir", "4a", 0, 0, 0.25], ["Ir", "8j", 0.1163, 0.6397, 0], ["Si", "4b", 0.5, 0, 0.25], ["Si", "8g", 0, 0.2264, 0.25], ["Si", "8j", 0.1556, 0.1054, 0]], "relaxed_in": "r²SCAN", "starting_structure": "a calculated one from the Materials Project"}, "ground_state": {"method": "r²SCAN", "program": "dft", "energy_above_hull_meV_per_atom": 0, "magnetic_order": "none"}, "notes_on_the_results": {"notes": ["The free electrons' plasma energy is 2.63 eV (2.4 along a, 2.4 along b and 3.0 along c). The plasmon is given for light polarised along c, where the crystal conducts best. That polarisation's ε₁ first rises through zero at 1.22 eV, but with an ε₂ of 16 that is too damped to count as a plasmon. The lowest zero that is sharp, or has little loss, is the plasmon at 19.95 eV.", "Up to 8 eV, the mean ε₂ of the transitions between bands has a local peak of 13 at 4.3 eV. For light polarised along c, the ε₂ of the transitions between bands is already over 1 at 0.3 eV, the lowest energy that is looked at, so no onset is given. A clear window, in which it stays under 1 just above the plasmon, is looked for only where the plasmon lies under 5 eV.", "At 633 nm, depending on the polarisation, it reflects 47% along a, 41% along b and 43% along c, a contrast of 6 points.", "The absorption of a small sphere of it in water has no strong, clear peak between 0.5 and 5 eV, but rises to 40 μm² per μm³ by 5 eV. The sphere's plasmon needs ε₁ near −3.5 and a small ε₂.", "From 5.92 eV to 6.64 eV, ε₁ is negative for one polarisation and positive for another, and that is the widest of several such stretches. But to count as hyperbolic it has to be larger in size than ε₂ in both, and no such range is 0.05 eV wide. Within that stretch it comes nearest at 6.36 eV, where ε is 0.12 + 8.6i along a, −0.58 + 9.4i along b and 1.2 + 8.9i along c."]}, "run_times": {"this_property": ["r²SCAN single point with independent-particle optics (20 atoms, 256 k-points, 128-point k-mesh for the optics, 269 bands, k·p interpolation between the k-points): 1.8 min on 16 vCPUs (AMD EPYC)."]}}